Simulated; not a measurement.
{"formula": "Ta4GeB3", "space_group": "P6_3/mmc", "property": "Bader charges", "method": {"name": "r²SCAN, with Bader's analysis of the density", "program": "our DFT code", "known_error": "In our tests on over 100 crystals, our DFT code's and VASP's mean charges of an element differed by 0.01 e in the median, and by about 0.3 e at most, in perchlorates, where our DFT code's match a calculation with all the electrons."}, "notes": ["Sites are numbered by element in the order of the structure's list, and are given only where an element's atoms differ by 0.05 e or more.", "A Bader charge is not an oxidation state: in a salt it's usually smaller, and in an alloy it also counts how the atoms share the space.", "Our own script averages the atoms' charges, and gives any maximum of the density on a bond between two like atoms of a non-metal or metalloid to those atoms.", "Electrons between the atoms, as in an electride, count as an atom's unless the density has a maximum there.", "The values leave out spin–orbit coupling."], "structure": {"cell": {"a": 3.263, "c": 23.183}, "sites": [["Ta", "4e", 0, 0, 0.1657], ["Ta", "4f", "1/3", "2/3", 0.0556], ["Ge", "2c", "1/3", "2/3", 0.25], ["B", "2a", 0, 0, 0], ["B", "4f", "1/3", "2/3", 0.6139]], "relaxed_in": "r²SCAN", "starting_structure": "a calculated one from the Open Quantum Materials Database"}, "values": {"mean_charges_e": {"Ta": 1.45, "Ge": -0.88, "B": -1.63}, "charges_of_unlike_sites_e": {"Ta1": 1.32, "Ta2": 1.57}, "mean_basin_volumes_Å3": {"Ta": 12.9, "Ge": 19.4, "B": 12.0}}, "ground_state": {"method": "r²SCAN", "program": "our DFT code", "energy_above_hull_meV_per_atom": 110, "magnetic_order": "none"}, "run_times": {"this_property": ["Our DFT code, r²SCAN single point with Bader charges (16 atoms, 675 k-points): 47 s on 4 vCPUs (Intel Xeon)."]}}